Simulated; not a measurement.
{"formula": "Ca4Mg4Fe3H22", "space_group": "P-43m", "property": "band gap", "method": {"name": "HSE06, without phonons or spin–orbit coupling, but for the values that name the coupling", "program": "dft", "known_error": "In our tests on eight compounds of Cr, Fe, Co or Ni without moments, HSE06's gap was always wider than the measured one, by 0.5 to 2.3 eV, about as much as it lay above plain r²SCAN's."}, "notes": ["If this gap lies between the filled and the empty d levels of Fe, HSE06 may overstate it, since in pyrite it sets such levels over 1 eV farther apart than GW does (Zhang and Jiang, 2021, Front. Chem. 9, 747972)."], "values": {"band_gap_eV": 3.82, "gap_type": "direct", "valence_top_at": "Γ", "conduction_bottom_at": "Γ", "least_direct_gap_eV": 3.82, "band_gap_with_spin_orbit_eV": 3.8}, "structure": {"cell": {"a": 6.635}, "sites": [["Ca", "4e", 0.2075, 0.2075, 0.2075], ["Mg", "4e", 0.711, 0.711, 0.711], ["Fe", "3c", 0, 0.5, 0.5], ["H", "4e", 0.8712, 0.8712, 0.8712], ["H", "6g", 0.2363, 0.5, 0.5], ["H", "12h", 0.263, 0.5, 0]], "relaxed_in": "r²SCAN", "starting_structure": "a calculated one from the Materials Project"}, "ground_state": {"method": "r²SCAN", "program": "dft", "energy_above_hull_meV_per_atom": 0, "band_gap_eV": 2.0, "magnetic_order": "none"}, "notes_on_the_results": {"notes": ["The gap with spin–orbit coupling is HSE06's, less the 0.02 eV that the coupling takes from the gap in r²SCAN on this structure."]}, "run_times": {"this_property": ["HSE06 single point (33 atoms, 32 k-points): 16 s on 16 vCPUs (AMD EPYC).", "r²SCAN+SOC single point with band energies (33 atoms, 32 k-points, with a search for the band edges over many further k-points): 45 s on 16 vCPUs (AMD EPYC).", "Together these used 16 vCPU-minutes.", "Of these, the runs added for a study of the band edges with spin–orbit coupling (methods run: r²SCAN+SOC) used 12 vCPU-minutes.", "A calculation may also rest on runs that weren't added for it."]}}